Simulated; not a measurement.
{"formula": "In4Sn2Bi5", "space_group": "C2/m", "property": "optical response and colour of a metal", "method": {"name": "r²SCAN+rVV10", "program": "dft", "known_error": "In our tests on 21 metals, its reflectance near 633 nm missed the measured one by 4 percentage points in the median, but by 19 to 28 in copper, TiN and AuAl₂, and in an earlier test by 38 in VN."}, "notes": ["The spectrum is that of independent particles, without local fields or spin–orbit coupling. The free electrons' damping isn't calculated, but taken as 0.1 eV. The transitions between bands are smeared by 0.1 eV, and their lifetimes, which would smooth peaks and dips, are left out.", "A reflectance is a flat surface's at normal incidence, and the colour is that of its mirror reflection in daylight. They and ε are means over polarisations. The film is free-standing and has that mean ε, and the sunlight is AM1.5G. The sphere is far smaller than the wavelength, and a value for a range is a mean over photon energy.", "The lowest plasmon is taken as the first energy at which ε₁ rises through zero with an ε₂ under 2, or under 5 if that zero is sharp. The strongest peak of energy loss can lie far higher. Over 8 eV ε₁ often grazes zero, so the plasmon can be many eV wide, and another zero could have counted. Its energy hasn't been tested against measurement."], "caution": "The crystal's structure or ground state is in some doubt; see the notes after the results.", "values": {"unscreened_plasma_energy_of_free_electrons_eV": 4.87, "least_unscreened_plasma_energy_over_polarisations_eV": 4.39, "polarisation_of_plasmon_and_onset": "in the direction in which the crystal conducts best", "lowest_plasmon_eV": 12.72, "interband_onset_eV": null, "reflectance_percent": {"450 nm": 72, "550 nm": 76, "633 nm": 77, "650 nm": 77}, "permittivity_at_633_nm": {"ε1": -23, "ε2": 25}, "interband_ε2": {"0.5 eV": 162, "0.75 eV": 97, "1 eV": 68, "1.25 eV": 51, "1.5 eV": 38, "2 eV": 23, "3 eV": 11, "5 eV": 3.7}, "plasmonic_quality_−ε1/ε2_at_633_nm": 0.94, "colour_CIELAB": {"L*": 90, "a*": 0, "b*": 3, "C*": 3}, "sunlight_absorbed_by_an_opaque_piece_percent": 23, "daylight_through_a_10_nm_film_percent": 17, "width_of_hyperbolic_range_eV": 0.0, "absorption_of_a_small_sphere_in_water_um2_per_um3": {"400 to 700 nm": 11, "700 to 1350 nm": 2.4}, "mean_interband_ε2_from_800_to_2500_nm": 76}, "structure": {"cell": {"a": 9.415, "b": 8.496, "c": 8.909, "beta": 107}, "sites": [["In", "4i", 0.258, 0, 0.3777], ["In", "4i", 0.3437, 0, 0.06], ["Sn", "4i", 0.2958, 0, 0.7215], ["Bi", "2a", 0, 0, 0], ["Bi", "8j", -0.0233, 0.2345, 0.2922]], "relaxed_in": "r²SCAN+rVV10", "starting_structure": "a calculated one from the Alexandria database"}, "ground_state": {"method": "r²SCAN+rVV10", "program": "dft", "energy_above_hull_meV_per_atom": 101, "magnetic_order": "none"}, "notes_on_the_results": {"notes": ["The free electrons' plasma energy is 4.87 eV (5.1 along b, 5.1 at 32° from a and 4.4 at 49° from c). The plasmon is given for light polarised in the direction in which the crystal conducts best. With the transitions between bands, the lowest plasmon lies at 12.72 eV, where that polarisation's ε₁ rises through zero and ε₂, with the free electrons' part, is 0.38.", "For light polarised in the direction in which the crystal conducts best, the ε₂ of the transitions between bands is already over 1 at 0.3 eV, the lowest energy that is looked at, so no onset is given. A clear window, in which it stays under 1 just above the plasmon, is looked for only where the plasmon lies under 5 eV.", "At 633 nm, depending on the polarisation, the reflectance runs from 74 to 79%, a contrast of 5 points.", "The absorption of a small sphere of it in water has no strong, clear peak between 0.5 and 5 eV, but rises to 107 μm² per μm³ by 5 eV. The sphere's plasmon needs ε₁ near −3.5 and a small ε₂.", "The remaining notes are on the crystal's structure and ground state.", "The crystal's relaxation moved far from the starting structure."]}, "run_times": {"this_property": ["r²SCAN+rVV10 single point with independent-particle optics (11 atoms, 175 k-points, 172 bands, k·p interpolation between the k-points): 1.8 min on 16 vCPUs (Intel Xeon)."]}}